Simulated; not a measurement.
{"step": "H2O* + Cl* → HCl* + OH*", "face": "δ-Ni₂Si(100)", "about": "Part of a network of reactions for the thermal atomic layer deposition of Ni2Si on itself. The slab was cut from the crystal at rev-vdW-DF2's lattice (a = 5.016, b = 3.715, c = 7.040 Å), and is 6.9 Å thick, with its lowest 44% of atoms held and Ni outermost. In rev-vdW-DF2 it had the lowest surface energy, by only 1 to 3%, of 57 endings of 9 low-index faces that aren't polar, each in its smallest cell, at chemical potentials midway between those of the film's equilibria with its two neighbouring solids. In rev-vdW-DF2's tests of this slab with Cl, CO and an adatom, a finer k-mesh than the energies' moved an energy of adsorption by up to 0.007 eV (0.5%), a wider cell (where the site was the same) by 0.009 eV (0.7%), and more held layers by 0.07 eV (5.0%), where the percentages are of those energies' mean size. The film is taken to be this form of the crystal, though it may grow in another, or be amorphous.", "method": "Plane-wave PAW DFT in our DFT code. rev-vdW-DF2 made the structures and vibrations, from starts that learned potentials proposed, and r²SCAN+rVV10, optB88-vdW and RPBE are single points on those structures. optB88-vdW is close kin to rev-vdW-DF2, so their agreement shows little, and RPBE has no dispersion, so it binds large fragments too weakly. A star marks what is adsorbed. Each fragment is alone in its cell on a clean face, where a film that grows is crowded and rough. Energies are electronic, with no zero-point energy unless they say so. The slab is Ni48Si24, with its lowest 32 atoms held, in a cell of 1.05 nm² by 22.5 Å, with a dipole correction. Its k-mesh is 2×2 shifted for structures and 3×3 for energies, which are extrapolated from a Gaussian smearing of 0.2 eV. Each energy had a search for lower electronic states. rev-vdW-DF2's also tested for a magnet, and the other methods have spin only where it found one. Wavenumbers are with the slab held still, so by the reduced mass the stretch of a bond to one of its atoms is too low, by up to about half where that atom is much the lighter. Reactants and products are each at their lowest found, and apart, from runs that aren't among those timed here. Atoms count as bonded within 1.22 times the sum of their covalent radii plus 0.1 Å, and hollows of different stacking aren't told apart.", "search": "The learned potential PET-MAD began 18 scans and 40 guesses with the bonds half made, and refined the lowest, which it also tried at 24 other places. Another learned potential climbed from 32 copies of the lowest tops. DFT tried 2 of the lowest paths, and a lower one may exist. Moves between sites and conformers are taken to be faster than the step. One calculator jumped between all these structures, which is the likely cause of any warning on its trajectory's energy.", "known_errors": ["Against 15 barriers of small molecules on Ru, Rh, Ir and NiAl, derived from measurements (three are those of functionals that match molecular beams, one of them RPBE), the mean absolute error was 0.41 eV (46% of the mean size) in rev-vdW-DF2, 0.50 (55%) in r²SCAN+rVV10, 0.35 (39%) in optB88-vdW and 0.16 (18%) in RPBE. On average rev-vdW-DF2 put the 7 from the gas 0.56 eV (77%) too low, the 5 splittings on the surface 0.29 eV (31%) too low and the 3 recombinations 0.28 eV (22%) too high. In rev-vdW-DF2, 29 differences between them of over 0.2 eV (0.87 on average) were 58% off, and 86% had the right sign. So rev-vdW-DF2 missed our pass mark (0.2 eV and 25%, with differences under 50% off and 85% right in sign). RPBE met it. Trends between faces are barely tested. No measured case had a halogen, a precursor or a large ligand, or was on Mo or a silicide.", "A random 162 steps were searched again on PET-MAD alone, about three times as hard and from another seed. In rev-vdW-DF2 its top was over 0.1 eV lower (about 14% of a typical barrier) in 24, and that much higher in 11. Only 10 of the lower ones were converged saddles that lead to the products, and those were at most 0.5 eV lower.", "As a test of the program alone, VASP made r²SCAN+rVV10 single points on the same structures for 1099 steps of smaller fragments without spin. Its barriers differed from our DFT code's by a mean 0.004 eV (0.6% of their mean size), and by at most 0.03."], "outcome": "The top is a saddle that was converged on DFT's forces, with a negative curvature along its mode. DFT relaxations from its two sides gave the structures before and after it. Those could stop at 0.05 eV/Å, so either may be a shelf and no true minimum.", "top_above_the_reactants_eV": {"rev-vdW-DF2": 0.67, "r²SCAN+rVV10": 0.74, "optB88-vdW": 0.66, "RPBE": 0.81, "range": "0.15 eV, 21% of their mean size (0.08 eV without RPBE)"}, "reaction_energy_eV": {"rev-vdW-DF2": 0.8, "r²SCAN+rVV10": 0.83, "optB88-vdW": 0.78, "RPBE": 0.83, "range": "0.05 eV, 6% of their mean size (0.05 eV without RPBE)", "signs": "agree"}, "rates": {"about": "By transition-state theory, at kT/h over the highest in free energy of the top and the two sides, with no tunnelling, diffusion or count of equivalent paths. Where two fragments meet, a constant is per site, and is to be multiplied by both coverages. The adsorbate's atoms vibrate harmonically on a rigid slab, with imaginary modes and those under 50 cm⁻¹ raised to that, which understates the entropy of what is loosely bound.", "°C": [200, 300, 400], "forward": {"rev-vdW-DF2_zero_point_change_to_the_top_eV": -0.13, "rev-vdW-DF2_prefactor_over_the_top_at_300_°C_per_s": "3.1e+11", "log10_rate_constant_per_s": {"rev-vdW-DF2": [5.3, 6.7, 7.4], "r²SCAN+rVV10": [5.0, 6.2, 6.9], "optB88-vdW": [5.5, 6.8, 7.5], "RPBE": [4.3, 5.5, 6.4], "range": [1.2, 1.3, 1.1], "range_without_RPBE": [0.5, 0.6, 0.6]}}, "backward": {"rev-vdW-DF2_zero_point_change_to_the_top_eV": -0.04, "rev-vdW-DF2_prefactor_over_the_top_at_300_°C_per_s": "4.2e+11", "log10_rate_constant_per_s": {"rev-vdW-DF2": [13.0, 13.1, 12.9], "r²SCAN+rVV10": [13.0, 12.8, 12.6], "optB88-vdW": [13.0, 13.0, 12.7], "RPBE": [12.3, 12.2, 12.0], "range": [0.7, 0.9, 0.9], "range_without_RPBE": [0.0, 0.3, 0.3]}}}, "in_rev-vdW-DF2": {"apart": {"H2O*": "O to 1 Ni", "Cl*": "Cl to 2 Ni", "HCl*": "Cl to 1 Ni", "OH*": "O to 1 Ni and 1 Si"}, "along_the_path": {"before": {"eV_against_the_top_on_the_structures_mesh": -0.84, "parting_O1–H3_Å": 1.01, "forming_H3–Cl4_Å": 2.03, "bonded": "O to 1 Ni; Cl to 1 Ni"}, "top": {"eV_against_the_top_on_the_structures_mesh": 0.0, "parting_O1–H3_Å": 1.4, "forming_H3–Cl4_Å": 1.46, "bonded": "O to 1 Ni and 1 Si; Cl to 1 Ni"}, "after": {"eV_against_the_top_on_the_structures_mesh": -0.02, "parting_O1–H3_Å": 1.73, "forming_H3–Cl4_Å": 1.35, "bonded": "O to 1 Ni and 1 Si; Cl to 1 Ni"}}, "at_the_top": {"bonds_to_the_slab_Å": {"O1–Si(s)": [1.93], "O1–Ni(s)": [2.12], "Cl4–Ni(s)": [2.31]}, "own_bonds_Å": {"O1–H2": 0.98, "H3–Cl4": 1.46}, "bader_charge_e": -0.67, "bader_charges_e": {"O1": -1.25, "H2": 0.57, "H3": 0.47, "Cl4": -0.46}, "work_function_eV": {"clean": 4.95, "with_it": 4.68}, "d_band_centre_of_the_bonded_atoms_when_clean_eV": -1.33, "largest_move_of_a_slab_atom_Å": 0.14, "wavenumbers_cm-1": "307i 64 114 167 196 325 515 763 838 1040 1148 3594", "structure_Å": "O1 0.00 0.00 1.18; H2 0.34 -0.63 1.84; H3 -0.61 1.13 1.73; Cl4 -1.11 2.42 2.18; Si(s) -0.18 -0.67 -0.62; Ni(s) 1.45 0.98 -0.01; Ni(s) -1.26 3.37 0.08"}}, "notes": ["In rev-vdW-DF2, r²SCAN+rVV10, optB88-vdW the top lies below the reactants or the products, so the barrier is only the rise to the higher of those."], "notes_on_the_results": {"doubts": ["The minimum just before the top, with the reactants side by side, lies 0.19 eV below them apart, so the barrier from there is that much higher."]}, "run_times": ["a search for a fragment's poses with the learned potential PET-MAD (75 atoms): 188 s on 16 vCPUs (AMD EPYC).", "a search for a step's saddles with the learned potential PET-MAD (76 atoms): 1,775 s on 16 vCPUs (AMD EPYC).", "rev-vdW-DF2 search for a saddle and its ends in our DFT code, with the learned potential PET-MAD choosing the steps, 2 runs (76 atoms): 226 to 817 s each on 16 vCPUs (Intel Xeon).", "rev-vdW-DF2 relaxation of a slab in our DFT code (72 atoms): 23 s on 16 vCPUs (AMD EPYC).", "rev-vdW-DF2 single point on a slab in our DFT code, with a search for lower electronic states, 3 runs (72 to 76 atoms): 21 to 204 s each on 16 vCPUs (AMD EPYC).", "r²SCAN+rVV10 single point on a slab in our DFT code, with a search for lower electronic states, 2 runs (72 to 76 atoms): 89 to 114 s each on 16 vCPUs (AMD EPYC).", "optB88-vdW single point on a slab in our DFT code, with a search for lower electronic states, 2 runs (72 to 76 atoms): 32 to 122 s each on 16 vCPUs (AMD EPYC, Intel Xeon).", "RPBE single point on a slab in our DFT code, with a search for lower electronic states, 2 runs (72 to 76 atoms): 26 to 27 s each on 16 vCPUs (AMD EPYC).", "searches for saddles and their ends with a learned potential, and not DFT (76 atoms): 16 s on one shared H100.", "rev-vdW-DF2 force constants of an adsorbate by finite differences in our DFT code (76 atoms): 546 s on 16 vCPUs (Intel Xeon)."]}